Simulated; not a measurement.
{"formula": "Co4RhPd", "space_group": "F-43m", "property": "magnetic moments under pressure", "method": {"name": "r²SCAN, from cells of slightly less and more volume with the shape and atoms relaxed, at 0 K", "program": "dft", "known_error": "In our tests of r²SCAN on three strongly magnetic metals, the net moment's fall with pressure was within 12% of the measured one in two of them, but three times too small in YFe₂, and in 29 crystals whose d ln m/d ln V was 1 or more, another meta-GGA found no magnetic order in half, and typically differed by a factor of two in the rest."}, "notes": ["The remaining notes are on the crystal's structure and ground state.", "r²SCAN puts the magnetic metals Cr, Fe and Co too low in energy beside many of their compounds, so one that has been made can seem unstable, most of all where that element is among its competing phases.", "r²SCAN can give a metal moments that are too large, or that the real one lacks, and can choose the wrong order."], "caution": "The crystal's structure or ground state is in some doubt; see the notes after the results.", "values": {"log_moment_slope_with_log_volume": 0.35, "hydrostatic_bulk_modulus_GPa": 212}, "structure": {"cell": {"a": 6.642}, "sites": [["Co", "16e", 0.6253, 0.6253, 0.6253], ["Rh", "4a", 0, 0, 0], ["Pd", "4c", 0.25, 0.25, 0.25]], "relaxed_in": "r²SCAN", "starting_structure": "a calculated one from the Alexandria database"}, "ground_state": {"method": "r²SCAN", "program": "dft", "energy_above_hull_meV_per_atom": 13, "magnetic_order": "ferromagnetic"}, "notes_on_the_results": {"notes": ["With 2% less and more volume (steps of 0.02 in ln V), and the shape and atoms relaxed, in the same magnetic order, the pressure changes by +4.46 and −4.02 GPa, which is a bulk modulus of 212 GPa.", "The integral of the spin density's size, which is 1.72 μB per atom, changes by −0.69% when squeezed and by +0.71% when stretched, so d ln m/d ln V is 0.35. The net moment changes by −0.032 and +0.036 μB per formula unit.", "The remaining notes are on the crystal's structure and ground state.", "The ground state leaves out spin–orbit coupling, which is strong on Rh, and can change or remove the moments, and with them the order and any gap."]}, "run_times": {"this_property": ["r²SCAN relaxation in a fixed cell, 3 runs (6 atoms, 11×11×11 k-mesh, spin-polarised, 3 steps): 14 to 17 s each on 16 vCPUs (Intel Xeon), summing to 46 s."]}}